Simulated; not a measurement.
{"formula": "CdCN2", "space_group": "R-3m", "property": "point defect", "of": {"defect": "Cd vacancy"}, "method": {"name": "HSE06 supercell at one k-point, with the atoms held where r²SCAN left them after a search in PBEsol, and corrected for its size", "program": "VASP 6.6.1, with our DFT code for the band gap and the permittivities, and pydefect 0.10.1 for the correction", "known_error": "This sort of defect wasn't checked systematically, but donors' levels deeper than 0.1 eV were 0.3 eV from measured ones on average, and anion vacancies' 0.5 eV."}, "notes": ["Charges from +2 to −2 were calculated, in a supercell of 64 atoms whose images lie 9.5 Å apart. There, at one mean-value k-point, away from Γ, VASP relaxed 22 defect structures with PBEsol, and then, with r²SCAN, the best at each charge that the defect held. A relaxation stops, often at its first step in the second functional, once it is predicted to gain under 4 meV more in the first or 8 meV in the second, and that gain is counted. One that runs out of steps may have up to 50 meV left. The size correction (after Kumagai and Oba) uses a static permittivity of 8.1 to 16.9 by axis.", "At a charge of 0 or above, the vacancy's holes can bond the anions around it in many ways. So further starting structures brought those anions together, or moved one towards the empty site. The most promising new structures, if any, were also relaxed in r²SCAN, and count where it finds them clearly lower. A still lower one isn't ruled out.", "Only the nearest neighbours are listed, so longer bonds may be left out.", "The remaining notes are on the crystal's structure and ground state.", "The gap in r²SCAN is typically 20 to 30% too narrow, by our tests."], "caution": "Some of these results are doubtful; see the notes after them.", "values": {"host_band_gap_eV": 3.63, "stable_charges": null, "transition_levels": [{"charges": "0/-2", "above_valence_band_eV": null, "below_conduction_band_eV": null}]}, "structure": {"cell": {"a": 3.547, "c": 14.549}, "sites": [["Cd", "3a", 0, 0, 0], ["C", "3b", 0, 0, 0.5], ["N", "6c", 0, 0, 0.4156]], "relaxed_in": "r²SCAN", "starting_structure": "a measured one from the Crystallography Open Database"}, "ground_state": {"method": "r²SCAN", "program": "our DFT code", "energy_above_hull_meV_per_atom": 0, "magnetic_order": "none"}, "notes_on_the_results": {"notes": ["VASP then ran HSE06 on four of the defect's structures and on the perfect cell, with the atoms held. Those are the states that were stable in r²SCAN or might become so, and the hybrid hasn't tested any other charge. The valence-band top is the perfect cell's highest level, moved by r²SCAN's step from its k-point to the true top, and the gap of 3.6 eV is HSE06's by our DFT code.", "As the Fermi level rises through the gap, the defect's charge seems to go from 0 to −2. (0/−2) isn't settled: at a charge of −1, no state was found that holds its hole, but with a calculated band mass of 0.71 free-electron masses that would be bound too tightly for a hydrogen-like model. Whatever that state's energy, the charges 0 and −2 cross 0.65 eV above the valence-band top and 2.98 eV below the conduction-band bottom. The charge of 0 may not be stable at all, since the state at a charge of −1 may lie lower. No positive state was found to be stable in the gap (though the crossing (+2/0) lies only 0.07 eV inside the valence band).", "Counting from the valence-band top, the study from r²SCAN's energies, in the same gap, has (0/−2) unsettled at 0.57 eV.", "At a charge of −2, its 6 nearest N (at first 2.37 Å away) move about 0.25 Å outwards. At a charge of 0, one N atom nearby moves 1.9 Å, into the empty site, and then has 1 N at 1.11 Å, while one other N atom moves 1.6 Å towards the site.", "At a charge of 0, HSE06 leaves a force of 1.4 eV/Å, net of any in the perfect cell, on an atom, so that state might gain up to some tenths of an eV by relaxing.", "These further numbers aren't settled. By HSE06's own states, at +2, 0, −1 and −2, (−1/−2) lies 1.99 eV inside the valence band.", "HSE06 often makes so wide a gap too narrow, by a few tenths of an eV or, in the widest, by over 2 eV, so levels may lie further from one edge or both than is given, and one just inside the true gap may be missed."]}, "run_times": {"this_property": ["Our DFT code, r²SCAN single point (4 atoms, 196 k-points): 4 s on 4 vCPUs (AMD EPYC).", "Our DFT code, HSE06 single point with band energies (4 atoms, 196 k-points, bands at 2 k-points): 13 s on 16 vCPUs (AMD EPYC).", "Our DFT code, r²SCAN single point with band energies (4 atoms, 320 k-points, bands at 4 k-points): 4 s on 4 vCPUs (AMD EPYC).", "Our DFT code, r²SCAN DFPT Γ-point phonons, permittivity and Born charges with their ground state (4 atoms, 320 k-points, further k-points of its own for the field's response): 14 s on 4 vCPUs (AMD EPYC).", "pydefect, finite-size charge corrections, 22 runs: 1 to 3 s each on 4 vCPUs, summing to 55 s.", "Its runs, timed or not, include those on the perfect crystal, and the semilocal search for the defect's structures."]}}